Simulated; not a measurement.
{"formula": "Sc2Ni7", "space_group": "P6_3/mmc", "property": "magnetic ground state among collinear orders", "method": {"name": "r²SCAN", "program": "dft", "known_error": "On metals of V to Ni other than oxides and halides in our tests, it told rightly whether a magnet has a net moment or is an antiferromagnet in 82 of 96, made strong magnets' net moments 14% too large on average, and gave moments to 13 of 22 that have no magnetic order. Its competing phases and elements may have used any of our builds. Put on one zero, their energies agreed within 0.13 meV per atom in nine of ten, but about one magnetic run in fifty ended in another state."}, "notes": ["The moments are spins alone, and a site's is that within a sphere whose radius is about 0.4 of its atom's shortest bond.", "A label such as Sc1 counts that element's sites, in the structure's order.", "Moments that are too large can reverse the polarisation's sign, as they do in iron.", "In our tests r²SCAN made most magnetic metals' net moments too large, a few by over half. A weak moment can be several times too large, and even a large one may not be real."], "caution": "Some of these results are doubtful; see the notes after them.", "values": {"magnetic_order": "ferromagnetic", "kind_of_order_is_decided_in_this_method": false, "net_moment_μB_per_formula_unit": 1.8, "magnetisation_T": 0.18, "site_moments_μB": {"Sc1": -0.08, "Sc2": -0.1, "Ni1": 0.23, "Ni2": 0.35, "Ni3": 0.3, "Ni4": 0.48, "Ni5": 0.29}, "spin_polarisation_at_fermi_level_percent": -40, "list_of_orders": [{"order": "parallel spins", "energy_meV_per_magnetic_atom": 0}, {"order": "spins opposed in none of the Ni4–Ni5 pairs at 3.92 Å and half of the Ni5–Ni5 pairs at 4.16 Å (0.3 μB on only 96% of the Ni)", "energy_meV_per_magnetic_atom": 1.3}, {"order": "spins opposed in none of the Ni4–Ni5 pairs at 3.92 Å and all of the Ni5–Ni5 pairs at 4.16 Å (0.3 μB on only 93% of the Ni)", "energy_meV_per_magnetic_atom": 2.2}]}, "structure": {"cell": {"a": 4.747, "c": 23.529}, "sites": [["Sc", "4f", "1/3", "2/3", 0.0288], ["Sc", "4f", "1/3", "2/3", 0.1746], ["Ni", "2a", 0, 0, 0], ["Ni", "4e", 0, 0, 0.1664], ["Ni", "4f", "1/3", "2/3", 0.6665], ["Ni", "6h", 0.8334, 0.6668, 0.25], ["Ni", "12k", 0.1679, 0.3358, 0.5834]], "relaxed_in": "r²SCAN", "starting_structure": "a calculated one from the Materials Project"}, "ground_state": {"method": "r²SCAN", "program": "dft", "energy_above_hull_meV_per_atom": 3}, "notes_on_the_results": {"notes": ["By their coarse meshes of k-points, the list's energies can be several meV off.", "The polarisation is averaged over about 0.1 eV, and is negative since it favours the minority spin.", "The magnetic order is undecided, since the lowest states are too close to rank with confidence. One of them has opposed spins and no net moment, and the values are for another. DFT often gives a metal weak moments that the real one lacks, so this one's may not be real.", "This is the lowest state found from 83 collinear starts. The list's distances and energies, per magnetic atom, are from rougher runs with fewer k-points, on the structure relaxed from parallel spins. With the full k-points, and relaxed only where that promised a gain, the best other state lies 1.1 meV per magnetic atom higher. The list leaves out further states, from +14.2 up. The atoms that count as magnetic here are 93% of the Ni."]}}